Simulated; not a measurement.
{"formula": "BaCaNiF6", "space_group": "P-31c", "property": "electronic permittivity and Born charges", "method": {"name": "HSE06 perturbation theory, with the ions held, on the structure from r²SCAN+U (U = 2.4 eV on Ni), in its magnetic order", "program": "dft", "known_error": "In our tests of HSE06 on 15 magnetic insulators, beside four in which it gave no value or didn't finish, the electronic permittivity was typically 6% from the measured one, and no crystal's mean error was much over 10%, except in two compounds of Eu, whose values were 20 and 51% too high."}, "notes": ["The indices and the reflectance, at normal incidence, hold well below the gap and above the vibrations, and the polarisability is by Clausius and Mossotti's relation. A single permittivity is a mean over directions, and the single index and the reflectance follow from the mean electronic permittivity. The principal indices are listed lowest first, and the birefringence is their spread.", "Tensors have x along a and y in the plane of a and b, and a Born tensor is that of the atom at its site's listed position, with a row for each direction of the field.", "The structure's stability wasn't tested in HSE06.", "The remaining notes are on the crystal's structure and ground state.", "In our tests on five chlorides and bromides, the gap in r²SCAN with a U was up to 1.5 eV too narrow. We have tested no fluoride, whose gap may be several eV too narrow.", "r²SCAN+U can choose the wrong magnetic order, or give one to a crystal that really has none."], "caution": "The crystal's structure or ground state is in some doubt; see the notes after the results.", "structure": {"cell": {"a": 5.627, "c": 11.03}, "sites": [["Ba", "2b", 0, 0, 0], ["Ca", "2c", "1/3", "2/3", 0.25], ["Ni", "2d", "2/3", "1/3", 0.25], ["F", "12i", 0.03, 0.3807, 0.6457]], "relaxed_in": "r²SCAN+U (U = 2.4 eV on Ni)", "starting_structure": "a calculated one from the Alexandria database"}, "values": {"electronic_permittivity": 2.08, "refractive_index": 1.44, "principal_refractive_indices": [1.433, 1.445, 1.445], "birefringence": 0.012, "reflectance_below_the_gap": 0.033, "electronic_polarisability_Å3_per_formula_unit": 9.53, "electronic_permittivity_tensor": [[2.09, 0, 0], [0, 2.09, 0], [0, 0, 2.05]], "born_charges_e": [{"site": "Ba", "mean": 2.6, "tensor": [[2.49, -0.03, 0], [0.03, 2.49, 0], [0, 0, 2.82]]}, {"site": "Ca", "mean": 2.28, "tensor": [[2.45, 0, 0], [0, 2.45, 0], [0, 0, 1.95]]}, {"site": "Ni", "mean": 2.03, "tensor": [[2.09, 0, 0], [0, 2.09, 0], [0, 0, 1.9]]}, {"site": "F", "mean": -1.15, "tensor": [[-1.14, -0.08, 0.12], [-0.07, -1.21, -0.4], [0.13, -0.39, -1.11]]}]}, "ground_state": {"method": "r²SCAN+U", "program": "dft", "energy_above_hull_meV_per_atom": 75, "magnetic_order": "ferromagnetic", "kind_of_order_is_decided_in_this_method": false}, "notes_on_the_results": {"notes": ["The remaining notes are on the crystal's structure and ground state.", "The magnetic order is undecided, since the lowest states are too close to rank with confidence."]}, "run_times": {"this_property": ["HSE06 single point (18 atoms, 12 k-points, spin-polarised): 20 s on 16 vCPUs (Intel Xeon).", "HSE06 DFPT permittivity and Born charges with their ground state (18 atoms, 12 k-points, further k-points of its own for the field's response, spin-polarised): 3.0 min on 32 vCPUs (Intel Xeon).", "Together these used 1.7 vCPU-hours."]}}